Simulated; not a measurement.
{"formula": "LiFeF5", "space_group": "C2/c", "property": "orbital make-up of the electronic states", "method": {"name": "r²SCAN+U (U = 2.5 eV on Fe), with Löwdin's projections of the states", "program": "our DFT code", "known_error": "In our tests on eleven compounds of Cr to Ni, VASP's U, which acts on other orbitals than our DFT code's, gave the d states 1 to 9 points more of the valence edge, in one made the lowest empty state another band's, and moved the d states' centre up by up to 0.4 eV and the anion's p down by up to 0.6 in the five where those were compared, while another choice of orbitals often changes a share by 10 to 60% of itself."}, "notes": ["Our DFT code projects the states on free atoms' orbitals, made orthogonal by Löwdin's method, and our own script averages over energy, so counts and shares are approximate.", "A shell's centre is the mean energy of the middle 80% of its filled states, over all its element's atoms, and its marks are the means around their 10% and 90% points. Its count includes its share of the bonds, so a formally empty shell has one too.", "What a shell has below the lowest energy that is counted, as in the 2s bands of N, O and F, is left out, so its count can be short.", "Energies are from the valence-band top, and states are counted down to −12 eV. A shell may have gaps between its marks, so its centre is a mean and needn't be a level. Weight in a distant band can pull a mark far out, and the centre too.", "The U lowers the filled states of the shell that it acts on and raises the empty ones, so these figures depend on its size.", "The shares of the highest filled and the lowest empty state are means over any states that are degenerate with them. Those within 0.3 eV can differ, since a flatter band nearby can outweigh that state.", "The rest of the states lies in shells that aren't named, such as most elements' outer s, or in no orbital, as between the atoms. Most metals' empty p shells aren't projected on, so their neighbours' counts and shares take in part of that weight.", "The remaining notes are on the crystal's structure and ground state.", "In our tests on five chlorides and bromides, the gap in r²SCAN with a U was up to 1.5 eV too narrow. We have tested no fluoride, whose gap may be several eV too narrow.", "r²SCAN+U can choose the wrong magnetic order, or give one to a crystal that really has none."], "caution": "The crystal's structure or ground state is in some doubt; see the notes after the results.", "structure": {"cell": {"a": 8.399, "b": 5.808, "c": 7.575, "beta": 118.56}, "sites": [["Li", "4e", 0, 0.4746, 0.25], ["Fe", "4a", 0, 0, 0], ["F", "4e", 0, 0.1149, 0.25], ["F", "8f", 0.0381, 0.2891, 0.9547], ["F", "8f", 0.2354, 0.048, 0.6378]], "relaxed_in": "r²SCAN+U (U = 2.5 eV on Fe)", "starting_structure": "a calculated one from the Materials Project"}, "values": {"filled_shells": {"Fe 3d": {"electrons_per_atom": 5.4, "centre_eV": -5.25, "lower_mark_eV": -6.5, "upper_mark_eV": -1.5}, "F 2p": {"electrons_per_atom": 5.6, "centre_eV": -2.09, "lower_mark_eV": -4.4, "upper_mark_eV": -0.8}}, "shares_within_0.3_eV_of_the_valence_band_top_percent": {"F 2p": 74, "Fe 3d": 24, "the rest": 2}, "shares_within_0.3_eV_of_the_conduction_band_bottom_percent": {"F 2p": 56, "Fe 3d": 40, "the rest": 3}, "shares_of_the_highest_filled_state_percent": {"F 2p": 74, "Fe 3d": 24, "the rest": 2}, "shares_of_the_lowest_empty_state_percent": {"F 2p": 54, "Fe 3d": 42, "the rest": 4}}, "ground_state": {"method": "r²SCAN+U", "program": "our DFT code", "energy_above_hull_meV_per_atom": 13, "magnetic_order": "antiferromagnetic"}, "notes_on_the_results": {"notes": ["The remaining notes are on the crystal's structure and ground state.", "The electrons with a U may settle in several states, and this is the lowest that a search found in this cell."]}, "run_times": {"this_property": ["Our DFT code, r²SCAN+U single point with density of states (28 atoms, 80 k-points, 640-point k-mesh for the density of states, spin-polarised): 3.1 min on 16 vCPUs (Intel Xeon)."]}}